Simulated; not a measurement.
{"material": "amorphous As₃₅Sb₆Te₅₉", "family": "selector and phase-change alloys", "design": {"base": "Te", "second": "Sb", "second_percent": 6, "third": "As", "third_percent": 35, "fourth": null, "fourth_percent": 0}, "nominal_atomic_percent": {"As": 35.0, "Sb": 6.0, "Te": 59.0}, "method": "One cell of this glass, which learned potentials quenched from the melt and DFT then relaxed. One cell's values scatter about the glass's. The melts were cooled under a load, which was chosen to bring six trial glasses near their measured densities. So fast a quench leaves more disorder than a real glass has, and the composition may really crystallise or unmix. VASP then calculated the cells in r²SCAN+rVV10 at one k-point, without spin. A cell counts as relaxed if no force is over 0.15 eV/Å. A learned potential proposes how the ions follow a strain or a field, and directions in which it slides are pinned. That can leave one cell's modulus a fifth too high. The moduli are Voigt's averages, an upper bound. Neighbours are counted within 0.4 Å of the sum of their covalent radii but not across four-membered rings, and their means are over the atoms. The mean bond length averages each kind of bond's median. The formation energy is from the elements' crystals and molecules, whose runs had their own cutoff and k-meshes, with no correction. The electrons' responses are plain r²SCAN's. The spectrum is of independent electrons on a finer mesh, with the empty bands raised by HSE06's shift. Tauc's line is fitted where α is 100,000 to 400,000 per cm. The index is at 1550 nm, from that spectrum alone. The index leaves out the defects' absorption, below the Tauc gap or under 0.25 eV in r²SCAN. A nearly gapless cell's index can be a fifth from the others'.", "check_against_measurements": {"summary": "Against measurements on chalcogenide films and glasses, this method's mean error, and its root-mean-square error in a change, were: density 3% low and 4% (32 cases, and 1 with no value); Young's modulus 14% low and 20% (32 cases); index 7% high and 11% (18 cases); dielectric constant κ 4% high and 24% (8 cases, and 2 with no value); Tauc gap 22% low and 29% (27 cases). Over amorphous materials of all sorts, they were 1% high and 2% for 50 bond lengths, and 1% high and 13% for 53 coordination numbers. Between like materials the Tauc gap did no better than predicting no change. There were too few cases to judge dielectric constant κ. No formation energy or thermal conductivity was compared.", "properties": {"density": {"bar": "met", "least_change_taken_as_resolved": "10%"}, "Young's modulus": {"bar": "missed, with an error in a change of 20%, against a bar of 13% and 44% for predicting no change", "least_change_taken_as_resolved": "22%"}, "refractive index": {"bar": "missed, with an error in a change of 11%, against a bar of 3.5% and 22% for predicting no change", "least_change_taken_as_resolved": "13%"}, "mean bond length": {"bar": "missed, with an error in a change of 2.7% among films, against a bar of 2% and 22% for predicting no change", "least_change_taken_as_resolved": "4%"}, "mean coordination number": {"bar": "missed, with an error in a change of 13% (15% among films), against a bar of 10% and 69% for predicting no change", "least_change_taken_as_resolved": "17%"}}, "failed": {"Tauc gap, between like materials": "an error in a change of 29%, against a bar of 9% and 24% for predicting no change"}}, "atoms_in_the_cell": {"As": 36, "Sb": 6, "Te": 60}, "density_g_per_cm3": 5.497, "youngs_modulus_gpa": 19.953, "mean_coordination": 2.471, "mean_bond_length_angstrom": 2.692, "formation_energy_ev_per_atom": 0.111, "refractive_index": 4.811, "tauc_gap_ev": 0.566, "bulk_modulus_gpa": 17.491, "shear_modulus_gpa": 7.617, "hse06_gap_between_levels_at_gamma_ev": 0.78, "failures": ["It gave no response to a field. The electrons didn't reach self-consistency."], "structure_from_the_learned_potential": {"cubic_cell_side_angstrom": 14.799, "positions_angstrom": {"As": [[5.059, 9.964, 0.734], [3.759, 9.611, 9.444], [3.524, 14.692, 12.155], [11.517, 13.863, 1.4], [8.584, 0.016, 7.265], [8.514, 1.834, 9.517], [11.04, 12.419, 12.142], [4.784, 6.602, 1.979], [12.765, 11.54, 13.669], [12.046, 8.241, 3.923], [3.322, 8.684, 2.05], [0.075, 14.701, 6.319], [0.342, 8.695, 10.609], [7.792, 10.436, 13.181], [14.214, 6.068, 13.407], [7.197, 7.044, 11.58], [6.609, 8.014, 0.972], [6.564, 0.646, 10.611], [4.26, 11.921, 4.266], [6.218, 9.352, 11.611], [0.941, 4.785, 7.602], [9.483, 10.628, 11.363], [6.376, 12.959, 10.417], [3.54, 12.193, 12.205], [0.26, 2.892, 1.074], [10.615, 1.128, 2.393], [0.62, 3.62, 5.47], [4.311, 13.383, 0.945], [8.655, 12.345, 9.708], [2.521, 2.925, 0.042], [10.931, 3.569, 11.709], [10.816, 2.417, 13.997], [14.476, 11.953, 11.935], [7.403, 12.883, 6.28], [12.426, 8.436, 1.038], [8.172, 11.013, 7.722]], "Sb": [[9.51, 6.516, 5.786], [12.51, 0.003, 8.785], [14.796, 5.476, 1.876], [1.668, 0.311, 10.236], [14.59, 8.791, 4.521], [3.976, 3.641, 9.923]], "Te": [[10.108, 5.265, 8.267], [6.873, 12.901, 13.083], [3.881, 6.405, 10.483], [1.316, 12.366, 6.306], [2.202, 0.269, 14.39], [4.922, 5.865, 13.137], [8.696, 8.047, 9.448], [6.168, 6.421, 4.231], [9.027, 7.048, 13.517], [10.435, 0.523, 10.744], [9.147, 4.585, 2.519], [11.249, 11.778, 3.111], [12.623, 1.855, 3.931], [12.698, 8.926, 9.682], [5.075, 1.049, 8.49], [8.309, 1.722, 14.509], [10.638, 9.115, 6.02], [7.137, 4.086, 0.685], [8.823, 14.437, 3.578], [1.762, 6.312, 14.616], [3.198, 6.299, 7.297], [11.314, 4.464, 0.783], [1.413, 3.004, 10.955], [13.238, 2.78, 8.325], [13.849, 3.369, 13.603], [1.946, 5.352, 3.905], [2.379, 12.688, 2.599], [4.097, 8.819, 13.073], [10.92, 13.96, 6.508], [2.16, 1.562, 6.25], [13.848, 14.352, 0.54], [2.527, 11.883, 9.765], [14.487, 9.793, 1.799], [12.252, 11.626, 9.604], [10.943, 3.03, 6.791], [7.876, 1.65, 5.261], [7.065, 4.25, 7.523], [1.531, 8.701, 8.159], [5.471, 0.711, 1.955], [5.064, 13.184, 7.533], [11.184, 6.212, 11.969], [13.692, 10.985, 6.1], [13.933, 6.591, 7.239], [6.228, 11.885, 2.489], [14.153, 14.585, 11.838], [11.926, 5.667, 4.377], [10.29, 10.128, 1.175], [4.635, 4.066, 6.043], [14.579, 6.119, 10.74], [14.384, 14.55, 3.654], [3.488, 2.527, 2.47], [7.831, 8.548, 3.244], [5.617, 10.109, 7.46], [5.275, 3.12, 12.356], [8.363, 3.8, 11.348], [3.714, 9.386, 4.54], [9.547, 13.48, 14.44], [12.741, 8.959, 13.195], [6.808, 7.235, 7.531], [1.546, 11.598, 13.802]]}}, "structure_relaxed_by_dft": {"cubic_cell_side_angstrom": 14.96, "positions_angstrom": {"As": [[5.353, 10.278, 0.727], [3.986, 9.754, 9.445], [3.546, 14.698, 12.272], [11.494, 13.868, 1.511], [8.67, 0.113, 7.395], [8.571, 1.774, 9.817], [11.216, 12.463, 12.128], [4.832, 6.787, 1.592], [12.914, 11.677, 13.756], [12.225, 8.247, 4.072], [3.508, 8.963, 1.886], [14.921, 0.006, 6.315], [0.505, 8.882, 10.674], [7.913, 10.542, 13.286], [14.204, 6.34, 13.503], [7.215, 7.15, 11.621], [6.746, 8.181, 0.731], [6.62, 0.545, 10.826], [4.185, 11.876, 4.392], [6.289, 9.478, 11.702], [1.014, 4.841, 7.674], [9.596, 10.647, 11.449], [6.512, 12.993, 10.523], [3.585, 12.204, 12.302], [0.221, 2.684, 0.907], [10.722, 1.156, 2.2], [0.588, 3.681, 5.532], [4.351, 13.475, 1.028], [8.802, 12.414, 9.816], [2.573, 2.734, 0.008], [11.156, 3.72, 11.882], [11.475, 2.946, 14.246], [14.704, 12.021, 12.073], [7.537, 13.125, 6.362], [12.542, 8.605, 1.168], [8.222, 11.181, 7.769]], "Sb": [[9.586, 6.535, 5.877], [12.632, 0.126, 8.918], [14.882, 5.199, 1.926], [1.681, 0.295, 10.39], [14.752, 9.097, 4.596], [4.013, 3.686, 9.998]], "Te": [[10.172, 5.44, 8.492], [6.988, 13.011, 13.136], [3.912, 6.422, 10.546], [1.191, 12.627, 6.406], [2.255, 0.061, 14.536], [4.863, 5.968, 13.2], [8.702, 8.209, 9.51], [6.182, 6.205, 3.786], [8.954, 7.118, 13.649], [10.565, 0.497, 10.934], [9.696, 4.321, 2.748], [11.079, 11.829, 3.302], [12.672, 2.001, 3.765], [12.949, 9.057, 9.968], [5.145, 1.032, 8.66], [8.394, 2.099, 14.341], [10.649, 9.191, 5.992], [7.332, 3.865, 1.301], [8.722, 14.913, 3.453], [1.487, 6.413, 14.865], [3.315, 6.273, 7.302], [11.282, 5.196, 0.66], [1.502, 2.965, 11.208], [13.348, 2.885, 8.412], [14.068, 3.33, 13.588], [1.952, 5.282, 3.901], [2.397, 12.735, 2.66], [4.208, 8.89, 13.234], [11.027, 14.292, 6.636], [2.107, 1.644, 6.383], [13.821, 14.293, 0.563], [2.641, 11.929, 9.851], [14.488, 10.162, 1.916], [12.427, 11.752, 9.678], [10.932, 3.131, 7.056], [7.993, 1.786, 5.39], [7.183, 4.43, 7.681], [1.578, 8.718, 8.179], [5.462, 0.661, 2.029], [5.111, 13.506, 7.472], [11.146, 6.342, 12.061], [13.759, 11.201, 6.238], [14.339, 6.849, 7.392], [6.25, 11.921, 2.702], [14.358, 14.672, 12.021], [12.153, 5.693, 4.812], [10.307, 10.172, 1.3], [4.764, 3.994, 6.235], [14.762, 6.33, 10.892], [14.479, 14.866, 3.655], [3.379, 2.382, 2.503], [8.104, 8.214, 3.002], [5.668, 10.268, 7.457], [5.332, 3.131, 12.391], [8.458, 3.679, 11.893], [3.945, 9.263, 4.422], [9.653, 13.585, 14.608], [12.819, 9.009, 13.479], [6.803, 7.338, 7.588], [1.601, 11.572, 13.905]]}}, "run_times": ["melt and quench on a learned NEP in LAMMPS, and an anneal on PET-MAD-S 1.6, 6 runs (98 to 102 atoms): 1,138 to 1,209 s each on 4 vCPUs (AMD EPYC).", "r²SCAN+rVV10 relaxation in VASP, 6 runs (98 to 102 atoms): 1,465 to 2,912 s each on 16 vCPUs (AMD EPYC, Intel Xeon).", "r²SCAN response to a field in VASP, with no result, 3 runs: 80 to 17,025 s each on 16 vCPUs (AMD EPYC, Intel Xeon).", "r²SCAN+rVV10 elastic constants in VASP, 6 runs (98 to 102 atoms): 906 to 1,955 s each on 16 vCPUs (AMD EPYC, Intel Xeon).", "HSE06 levels in VASP, 4 runs (98 to 102 atoms): 209 to 349 s each on 16 vCPUs (AMD EPYC, Intel Xeon).", "r²SCAN optical spectrum in VASP, 4 runs (98 to 102 atoms): 495 to 674 s each on 16 vCPUs (AMD EPYC, Intel Xeon).", "r²SCAN response to a field in VASP (98 atoms): 4,490 s on 16 vCPUs (AMD EPYC)."]}